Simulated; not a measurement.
{"material": "Immm Nb₃B₄(001) on Fd-3m LaMg₂(111)", "family": "joints between two conductors", "design": {"substrate": "LaMg2", "film": "Nb3B4", "fit": 1}, "method": "One abrupt interface between two stoichiometric slabs in vacuum, at 0 K, with the film strained to the substrate. Indices are on the axes of each space group's standard setting. Each crystal was relaxed beforehand in r²SCAN+rVV10 in VASP. The learned potential PET-MAD ranked its faces and endings, and with D3 chose the arrangement, and but for magnetic metals and some other magnets set the film's thinning and inner displacements and each slab's far face, which DFT holds as they are. r²SCAN+rVV10 in our DFT code (PAW, 480 eV, dipole correction) relaxed up to 6 Å on each side of the interface, and the same atoms of each slab alone, for up to three pairs of endings. The values are those of the pair with the highest work of separation less the cost of its two cuts, which is the potential's less what the bare slabs gain in DFT.", "check_against_measurements": {"summary": "The works were compared with published values for 30 pairs. The 6 pairs of solid elements, whose values rest on estimated surface energies, were 0.27 J/m² off (root mean square), but the 24 of a metal on a carbide, nitride or boride, mostly measured as liquid drops and then raised by 28% (the median by which the solid metals' calculated surface energies exceed their liquids' measured surface tensions), were 1.3 J/m² too high on average, and their differences hardly beat predicting none (1.15 against 1.26 J/m²). The work functions of 41 faces, nearly all of elements, were 0.31 eV off, and 0.11 eV too low on average. Works between other compounds, and the distance, are unchecked. About a fifth of the library was added after this comparison: most of its magnets, ordered alloys and semimetals, every crystal of over 24 atoms, and those with Pr, Nd or a noble gas.", "properties": {"work of separation": {"bar": "missed, with an error in a change of 1.18 J/m², against a bar of 0.45 and 1.44 for predicting no change", "least_change_taken_as_resolved": "1.45 J/m²"}, "contact potential": {"bar": "missed, with an error in a change of 0.41 eV, against a bar of 0.30 and 0.82 for predicting no change", "least_change_taken_as_resolved": "0.45 eV"}}}, "warnings": ["Nothing tests how far the two crystals would react in time, or whether this interface could be grown. Other faces, endings or oxygen contents can give very different values."], "substrate": {"formula": "LaMg2", "space_group": "Fd-3m", "lattice_lengths_A": [8.759, 8.759, 8.759], "face": "(111)", "cells_in_the_ending": 1, "outer_planes_before_relaxing": "La, Mg at 0.6 Å, La at 1.3 Å", "on_the_relaxed_bare_face": "each element's outermost atom lies at a depth of 0.0 Å for La and 0.4 Å for Mg", "bare_work_function_eV": 3.12}, "film": {"formula": "Nb3B4", "space_group": "Immm", "lattice_lengths_A": [3.141, 3.298, 14.069], "face": "(001)", "cells_in_the_ending": 1, "outer_planes_before_relaxing": "Nb, B at 0.7 Å, B at 1.7 Å, Nb at 2.6 Å", "on_the_relaxed_bare_face": "each element's outermost atom lies at a depth of 0.0 Å for Nb and 0.7 Å for B", "note": "The lattice lengths are the unstrained crystal's, and the bare levels the strained film's.", "bare_work_function_eV": 4.26}, "fit": "10 cells of Nb₃B₄(001) on 3 of LaMg₂(111), with [100] along [10-1], in 99.7 Å² and 194 atoms; the film is strained by −1.4% and −2.4% in the plane and +1.1% along its normal", "values": {"work_of_separation_J_per_m2": 2.75, "shortest_distance_across_A": 2.81, "contact_potential_eV": 1.14}, "standard_errors": {"work_of_separation_J_per_m2": 0.05, "contact_potential_eV": 0.36, "shortest_distance_across_A": 0.07}, "definitions": {"work_of_separation_J_per_m2": "The energy to part the interface into two relaxed slabs, with the film still strained.", "shortest_distance_across_A": "The shortest distance between an atom of the substrate and one of the film.", "contact_potential_eV": "The film's work function less the substrate's, on the bare faces that join.", "standard_errors": "Rough allowances for tied endings, a field in a slab, charge in r²SCAN's bands or a semimetal's gap on the k-mesh. They aren't statistical, and leave out the method's own error."}, "search": ["the learned potential PET-MAD, with D3's dispersion, relaxed 32 placings of 2 pairs of endings, and has a work of separation of 2.85 J/m² for this one", "LaMg₂ ends, before relaxing and in one cell of its face, in La, Mg at 0.6 Å, La at 1.3 Å", "Nb₃B₄ ends, before relaxing and in one cell of its face, in Nb, B at 0.7 Å, B at 1.7 Å, Nb at 2.6 Å"], "other_endings": ["in the same DFT with LaMg₂ ending in Mg₃, La at 1.9 Å, Mg at 2.5 Å, which ranks 0.09 J/m² behind: contact potential +0.41 eV and work of separation 2.64 J/m², with a bare work function of 3.85 eV for LaMg₂ and B–Mg nearest across (its joined cell's furthest atom, of La, moved 1.49 Å; less sure, for a rearranged joined cell)", "another pair of endings ties with the first, in this ranking or in the potential's alone, so its values could have come first"], "bonding": "shortest distance across 2.81 Å (Nb–La, the film's atom first); contacts within 1.17 times their covalent radii and 0.7 Å of both atoms' shortest: Nb–La 16.1 per nm² at 2.81–3.42 Å, Nb–Mg 10.0 per nm² at 2.91–3.35 Å, B–La 3.0 per nm² at 3.02–3.28 Å", "structure": {"cell_A": [[6.193, 0.0, 0.0], [-3.097, 16.091, 0.0], [0.0, 0.0, 40.32]], "symbols": "Mg Mg Mg La Mg La Mg Mg Mg La Mg La Mg Mg Mg La Mg La Mg Mg Mg La Mg La Mg Mg Mg La Mg La Mg Mg Mg La Mg La Mg Mg Mg La Mg La Mg Mg Mg La Mg La Mg Mg Mg La Mg La Nb B B Nb B B Nb Nb B B Nb B B Nb Nb B B Nb B B Nb Nb B B Nb B B Nb Nb B B Nb B B Nb Nb B B Nb B B Nb Nb B B Nb B B Nb Nb B B Nb B B Nb Nb B B Nb B B Nb Nb B B Nb B B Nb Nb B B Nb B B Nb Nb B B Nb B B Nb Nb B B Nb B B Nb Nb B B Nb B B Nb Nb B B Nb B B Nb Nb B B Nb B B Nb Nb B B Nb B B Nb Nb B B Nb B B Nb Nb B B Nb B B Nb Nb B B Nb B B Nb", "substrate_atoms": 54, "positions_from_the_learned_potential_A": [[1.53, 2.68, 6.5], [4.64, 2.68, 6.5], [-0.01, 16.08, 6.5], [3.08, 16.09, 8.29], [-0.01, 3.57, 8.95], [3.09, 1.79, 9.5], [4.65, 4.47, 11.42], [1.55, 4.47, 11.42], [0.0, 1.79, 11.42], [3.1, 1.79, 13.32], [0.0, 0.0, 13.95], [-0.0, 3.59, 14.58], [4.61, 0.94, 16.39], [1.59, 0.94, 16.39], [3.1, 3.57, 16.44], [0.0, 3.23, 18.72], [3.1, 2.24, 19.34], [3.1, 15.9, 19.17], [4.63, 8.04, 6.5], [1.54, 8.04, 6.5], [-0.01, 5.35, 6.5], [3.08, 5.36, 8.29], [3.09, 8.93, 8.95], [-0.01, 7.15, 9.5], [1.55, 9.83, 11.42], [-1.55, 9.83, 11.42], [3.1, 7.15, 11.42], [0.0, 7.15, 13.32], [3.1, 5.36, 13.95], [3.09, 8.95, 14.59], [1.5, 6.27, 16.35], [4.7, 6.26, 16.35], [0.0, 8.88, 16.35], [3.1, 8.84, 18.68], [0.01, 6.84, 19.09], [3.1, 5.76, 19.2], [1.53, 13.41, 6.5], [-1.56, 13.41, 6.5], [3.09, 10.72, 6.5], [-0.01, 10.72, 8.29], [-0.01, 14.3, 8.95], [3.09, 12.52, 9.5], [-1.55, 15.2, 11.42], [1.55, 15.2, 11.42], [0.0, 12.52, 11.42], [3.1, 12.52, 13.32], [-0.0, 10.73, 13.95], [-0.0, 14.3, 14.63], [-1.58, 11.62, 16.5], [1.58, 11.62, 16.5], [3.1, 14.24, 16.39], [-0.01, 14.81, 18.87], [3.1, 12.39, 19.4], [0.0, 10.33, 19.23], [0.0, 15.59, 33.82], [-1.55, 13.97, 33.09], [0.0, 13.98, 32.15], [-1.55, 15.59, 31.24], [3.1, 13.98, 30.33], [1.55, 1.11, 29.37], [3.1, 15.59, 28.63], [-1.54, 13.98, 26.78], [0.0, 15.59, 26.03], [-1.55, 15.59, 25.08], [3.1, 1.11, 24.15], [-1.55, 15.58, 23.24], [3.1, 15.58, 22.31], [1.56, 1.1, 21.53], [0.0, 12.37, 33.82], [-1.55, 10.76, 33.09], [0.0, 10.76, 32.15], [-1.55, 12.37, 31.24], [3.1, 10.76, 30.33], [-1.54, 13.98, 29.37], [3.1, 12.37, 28.63], [-1.54, 10.76, 26.78], [0.0, 12.37, 26.04], [-1.55, 12.37, 25.09], [0.0, 13.98, 24.18], [-1.54, 12.38, 23.27], [3.1, 12.38, 22.36], [-1.53, 13.95, 21.54], [0.0, 9.15, 33.82], [4.65, 7.54, 33.09], [0.0, 7.54, 32.15], [-1.55, 9.15, 31.24], [3.1, 7.54, 30.33], [-1.54, 10.76, 29.37], [3.1, 9.15, 28.63], [4.65, 7.54, 26.78], [0.0, 9.15, 26.04], [-1.55, 9.15, 25.09], [0.0, 10.76, 24.18], [-1.55, 9.14, 23.27], [3.1, 9.14, 22.36], [-1.57, 10.76, 21.59], [0.0, 5.93, 33.82], [4.65, 4.32, 33.09], [0.0, 4.32, 32.15], [4.65, 5.93, 31.24], [3.1, 4.32, 30.33], [4.65, 7.54, 29.37], [3.1, 5.93, 28.63], [4.65, 4.32, 26.78], [0.0, 5.93, 26.03], [4.65, 5.93, 25.07], [0.0, 7.54, 24.17], [4.64, 5.94, 23.23], [3.1, 5.95, 22.28], [4.67, 7.58, 21.53], [0.0, 2.71, 33.82], [4.65, 1.1, 33.09], [0.0, 1.1, 32.15], [4.65, 2.71, 31.24], [3.1, 1.11, 30.33], [4.65, 4.32, 29.37], [3.1, 2.71, 28.63], [4.65, 1.11, 26.78], [0.0, 2.72, 26.03], [4.65, 2.72, 25.07], [0.0, 4.32, 24.16], [4.65, 2.71, 23.23], [3.1, 2.71, 22.33], [4.66, 4.32, 21.52], [3.1, 15.59, 33.82], [1.55, 13.97, 33.09], [3.1, 13.98, 32.15], [1.55, 15.59, 31.24], [0.0, 13.98, 30.33], [4.65, 1.11, 29.37], [0.0, 15.59, 28.63], [1.55, 13.98, 26.78], [3.1, 15.59, 26.03], [1.55, 15.59, 25.08], [0.0, 1.1, 24.15], [1.55, 15.58, 23.24], [0.0, 15.57, 22.34], [4.64, 1.1, 21.53], [3.1, 12.37, 33.82], [1.55, 10.76, 33.09], [3.1, 10.76, 32.15], [1.55, 12.37, 31.24], [0.0, 10.76, 30.33], [1.55, 13.98, 29.37], [0.0, 12.37, 28.63], [1.55, 10.76, 26.78], [3.1, 12.37, 26.04], [1.55, 12.37, 25.09], [3.1, 13.99, 24.16], [1.55, 12.38, 23.27], [0.0, 12.37, 22.37], [1.54, 13.95, 21.53], [3.1, 9.15, 33.82], [1.55, 7.54, 33.09], [3.1, 7.54, 32.15], [1.55, 9.15, 31.24], [0.0, 7.54, 30.33], [1.55, 10.76, 29.37], [0.0, 9.15, 28.63], [1.55, 7.54, 26.78], [3.1, 9.15, 26.04], [1.55, 9.15, 25.09], [3.1, 10.76, 24.16], [1.55, 9.14, 23.27], [0.0, 9.16, 22.36], [1.58, 10.76, 21.59], [3.1, 5.93, 33.82], [1.55, 4.32, 33.09], [3.1, 4.32, 32.15], [1.55, 5.93, 31.24], [0.0, 4.32, 30.33], [1.55, 7.54, 29.37], [0.0, 5.93, 28.63], [1.55, 4.32, 26.78], [3.1, 5.93, 26.03], [1.55, 5.93, 25.07], [3.1, 7.53, 24.16], [1.56, 5.94, 23.23], [0.0, 5.94, 22.35], [1.53, 7.58, 21.53], [3.1, 2.71, 33.82], [1.55, 1.1, 33.09], [3.1, 1.1, 32.15], [1.55, 2.71, 31.24], [0.0, 1.11, 30.33], [1.55, 4.32, 29.37], [0.0, 2.71, 28.63], [1.55, 1.11, 26.78], [3.1, 2.72, 26.02], [1.55, 2.72, 25.07], [3.1, 4.33, 24.14], [1.55, 2.71, 23.23], [0.0, 2.71, 22.32], [1.54, 4.32, 21.52]], "relaxed_positions_A": [[1.53, 2.68, 6.5], [4.64, 2.68, 6.5], [-0.01, 16.08, 6.5], [3.08, 16.09, 8.29], [-0.01, 3.57, 8.95], [3.09, 1.79, 9.5], [4.65, 4.47, 11.42], [1.55, 4.47, 11.42], [0.0, 1.79, 11.42], [3.1, 1.79, 13.32], [0.0, 0.0, 13.95], [-0.01, 3.58, 14.58], [4.61, 0.92, 16.44], [1.58, 0.92, 16.44], [3.09, 3.54, 16.47], [0.0, 3.2, 18.72], [3.1, 2.27, 19.39], [3.1, 15.93, 19.26], [4.63, 8.04, 6.5], [1.54, 8.04, 6.5], [-0.01, 5.35, 6.5], [3.08, 5.36, 8.29], [3.09, 8.93, 8.95], [-0.01, 7.15, 9.5], [1.55, 9.83, 11.42], [-1.55, 9.83, 11.42], [3.1, 7.15, 11.42], [0.0, 7.15, 13.32], [3.1, 5.36, 13.95], [3.09, 8.93, 14.59], [1.5, 6.25, 16.41], [4.69, 6.25, 16.41], [0.0, 8.88, 16.4], [3.1, 8.88, 18.86], [0.0, 6.75, 19.13], [3.1, 5.7, 19.3], [1.53, 13.41, 6.5], [-1.56, 13.41, 6.5], [3.09, 10.72, 6.5], [-0.01, 10.72, 8.29], [-0.01, 14.3, 8.95], [3.09, 12.52, 9.5], [-1.55, 15.2, 11.42], [1.55, 15.2, 11.42], [0.0, 12.52, 11.42], [3.1, 12.52, 13.32], [0.0, 10.73, 13.95], [-0.01, 14.31, 14.62], [-1.57, 11.61, 16.52], [1.56, 11.61, 16.52], [3.09, 14.25, 16.44], [0.01, 14.78, 18.97], [3.1, 12.42, 19.42], [-0.0, 10.37, 19.31], [0.0, 15.6, 33.87], [-1.55, 13.98, 33.14], [-0.0, 13.99, 32.2], [-1.55, 15.6, 31.29], [3.1, 13.99, 30.38], [1.55, 1.11, 29.43], [3.1, 15.6, 28.68], [-1.55, 13.99, 26.83], [0.0, 15.6, 26.07], [-1.55, 15.6, 25.11], [3.1, 1.11, 24.19], [-1.55, 15.59, 23.25], [3.1, 15.58, 22.33], [1.56, 1.11, 21.57], [0.0, 12.38, 33.87], [-1.55, 10.76, 33.14], [-0.0, 10.77, 32.2], [-1.55, 12.38, 31.29], [3.1, 10.77, 30.38], [-1.55, 13.99, 29.43], [3.1, 12.38, 28.68], [-1.55, 10.77, 26.83], [0.0, 12.38, 26.08], [-1.55, 12.38, 25.12], [0.0, 13.99, 24.21], [-1.54, 12.38, 23.29], [3.1, 12.38, 22.37], [-1.54, 13.95, 21.57], [0.0, 9.16, 33.87], [4.65, 7.55, 33.14], [-0.0, 7.55, 32.2], [-1.55, 9.16, 31.29], [3.1, 7.55, 30.38], [-1.55, 10.77, 29.43], [3.1, 9.16, 28.68], [4.65, 7.55, 26.83], [0.0, 9.16, 26.08], [-1.55, 9.16, 25.12], [0.0, 10.77, 24.22], [-1.55, 9.16, 23.27], [3.1, 9.15, 22.35], [-1.57, 10.79, 21.6], [0.0, 5.94, 33.87], [4.65, 4.33, 33.14], [-0.0, 4.33, 32.2], [4.64, 5.94, 31.29], [3.1, 4.33, 30.38], [4.65, 7.55, 29.43], [3.1, 5.94, 28.68], [4.65, 4.33, 26.83], [0.0, 5.94, 26.06], [4.65, 5.94, 25.1], [0.0, 7.56, 24.21], [4.64, 5.95, 23.24], [3.1, 5.95, 22.3], [4.67, 7.58, 21.57], [0.0, 2.72, 33.87], [4.65, 1.11, 33.14], [-0.0, 1.11, 32.2], [4.64, 2.72, 31.29], [3.1, 1.11, 30.38], [4.65, 4.33, 29.43], [3.1, 2.72, 28.68], [4.65, 1.11, 26.83], [0.0, 2.72, 26.07], [4.65, 2.73, 25.11], [0.0, 4.33, 24.19], [4.65, 2.73, 23.25], [3.1, 2.73, 22.34], [4.67, 4.33, 21.53], [3.1, 15.6, 33.87], [1.55, 13.98, 33.14], [3.1, 13.99, 32.2], [1.55, 15.6, 31.29], [-0.0, 13.99, 30.38], [4.65, 1.11, 29.43], [0.0, 15.6, 28.68], [1.55, 13.99, 26.83], [3.1, 15.6, 26.07], [1.55, 15.6, 25.11], [0.0, 1.12, 24.2], [1.55, 15.59, 23.25], [0.0, 15.58, 22.34], [4.64, 1.11, 21.57], [3.1, 12.38, 33.87], [1.55, 10.76, 33.14], [3.1, 10.77, 32.2], [1.55, 12.38, 31.29], [-0.0, 10.77, 30.38], [1.55, 13.99, 29.43], [0.0, 12.38, 28.68], [1.55, 10.77, 26.83], [3.1, 12.38, 26.07], [1.55, 12.38, 25.12], [3.1, 13.99, 24.19], [1.54, 12.38, 23.29], [0.0, 12.38, 22.4], [1.55, 13.95, 21.57], [3.1, 9.16, 33.87], [1.55, 7.55, 33.14], [3.1, 7.55, 32.2], [1.55, 9.16, 31.29], [-0.0, 7.55, 30.38], [1.55, 10.77, 29.43], [0.0, 9.16, 28.68], [1.55, 7.55, 26.83], [3.1, 9.16, 26.07], [1.55, 9.16, 25.12], [3.1, 10.77, 24.2], [1.55, 9.16, 23.27], [0.0, 9.17, 22.36], [1.58, 10.79, 21.6], [3.1, 5.94, 33.87], [1.55, 4.33, 33.14], [3.1, 4.33, 32.2], [1.55, 5.94, 31.29], [-0.0, 4.33, 30.38], [1.55, 7.55, 29.43], [0.0, 5.94, 28.68], [1.55, 4.33, 26.83], [3.1, 5.94, 26.07], [1.55, 5.94, 25.1], [3.1, 7.55, 24.2], [1.55, 5.95, 23.24], [0.0, 5.95, 22.37], [1.53, 7.58, 21.57], [3.1, 2.72, 33.87], [1.55, 1.11, 33.14], [3.1, 1.11, 32.2], [1.55, 2.72, 31.29], [-0.0, 1.11, 30.38], [1.55, 4.33, 29.43], [0.0, 2.72, 28.68], [1.55, 1.11, 26.83], [3.1, 2.72, 26.06], [1.55, 2.73, 25.11], [3.1, 4.34, 24.18], [1.55, 2.73, 23.25], [0.0, 2.71, 22.34], [1.53, 4.33, 21.53]], "largest_force_eV_per_A": 0.049}, "run_times": ["structure search with the learned potential PET-MAD and D3 (194 atoms): 229 s on 16 vCPUs (AMD EPYC).", "r²SCAN+rVV10 relaxation of a slab in our DFT code, 2 runs (194 atoms): 6,342 to 7,416 s each on 16 vCPUs (Intel Xeon).", "r²SCAN+rVV10 single point of a slab in our DFT code (194 atoms): 3,297 s on 16 vCPUs (Intel Xeon).", "r²SCAN+rVV10 relaxation of a slab in our DFT code, 4 runs (54 to 194 atoms): 128 to 757 s each on 16 vCPUs (Intel Xeon).", "r²SCAN+rVV10 single point of a slab in our DFT code, 4 runs (54 to 194 atoms): 77 to 268 s each on 16 vCPUs (Intel Xeon)."]}